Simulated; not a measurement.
{"formula": "Bi2FeHfO6", "space_group": "P2_1/c", "property": "effective masses", "method": {"name": "r²SCAN+U without spin–orbit coupling or phonons, as the bare bands' conductivity masses, averaged over each edge's carriers at 300 K", "program": "The DFT code and BoltzTraP2 26.3.1"}, "notes": ["A carrier's mass is the harmonic mean over directions.", "The distance to the next band is the least at one k-point, among the states within 0.1 eV of the edge.", "The masses are averaged over magnetic domains.", "Spin–orbit coupling on its heavy atoms can change the masses markedly.", "The moments are held in their order, which a real crystal may have lost at 300 K. Another order, even of nearly the same energy, can halve or double a heavy mass.", "Values are capped at 50 mₑ. A heavier mass is only rough, and the interpolation's noise can make it far too light.", "These masses can depend strongly on the U, and with the same U two codes differed by a quarter in one of our tests. Real carriers in such a crystal may hop as small polarons, which are left out.", "The remaining notes are on the crystal's structure and ground state.", "In our tests on oxides, the gap in r²SCAN with a U missed measured ones by 0.5 eV on average, and was about as often too wide as too narrow.", "With spin–orbit coupling a gap in r²SCAN+U is usually too narrow, so it needn't be nearer the real one than the gap without.", "r²SCAN+U can choose the wrong magnetic order, or give one to a crystal that really has none."], "caution": "Some of these results are doubtful; see the notes after them.", "values": {"electron_mass_mₑ": 1.1, "electron_masses_by_direction_mₑ": {"at 6° from c": 0.62, "at 6° from the normal to the bc plane": 1.6, "along b": 2.4}, "electron_density_of_states_mass_mₑ": 2.5, "effective_density_of_conduction_states_at_300_K_per_cm3": 9.8e+19, "distance_to_the_next_conduction_band_of_its_spin_eV": 0.0, "hole_mass_mₑ": "over 50", "hole_masses_by_direction_mₑ": {"at 3° from c": "over 50", "along b": "over 50", "at 3° from the normal to the bc plane": "over 50"}, "hole_density_of_states_mass_mₑ": 24, "effective_density_of_valence_states_at_300_K_per_cm3": 2.9e+21, "distance_to_the_next_valence_band_of_its_spin_eV": 0.0}, "structure": {"cell": {"a": 5.578, "b": 6.016, "c": 9.561, "beta": 124.68}, "sites": [["Bi", "4e", 0.2399, 0.043, 0.7521], ["Fe", "2a", 0, 0, 0], ["Hf", "2d", 0.5, 0, 0.5], ["O", "4e", 0.1319, 0.1743, 0.4467], ["O", "4e", 0.2778, 0.6982, 0.444], ["O", "4e", 0.3688, 0.0368, 0.2474]], "relaxed_in": "r²SCAN+U (U = 2.5 eV on Fe)", "starting_structure": "a calculated one from the Alexandria database"}, "ground_state": {"method": "r²SCAN+U", "program": "dft", "energy_above_hull_meV_per_atom": 71, "magnetic_order": "antiferromagnetic"}, "notes_on_the_results": {"notes": ["Holes: 57 mₑ at 3° from c, 77 along b and 270 at 3° from the normal to the bc plane, with a harmonic mean of 87. Their density-of-states mass, with all bands and valleys, is 23.7 mₑ. At the edge's own wavevector, the next band of its spin lies 0.04 eV lower. Among the states within 0.1 eV of the edge, that vertical distance falls to zero.", "The magnetic cell is twice as large as the crystal's primitive cell. That folds the bands, so the next band can be the same one, brought from another wavevector.", "The remaining notes are on the crystal's structure and ground state.", "The ground state's band edges weren't searched for again with spin–orbit coupling, so its gap with that may be too wide."], "on_the_method": {"known_error": "We have no test on magnets or on bands as narrow as its holes', whose masses depend strongly on the functional and the U, and whose real carriers often hop as small polarons."}}, "run_times": {"this_property": ["r²SCAN+U single point with band energies, 6 runs (40 atoms, 72 k-points, spin-polarised): from 93 s (bands at 61 k-points) to 5.5 min (bands at 320 k-points) on 16 vCPUs (AMD EPYC), summing to 22 min.", "BoltzTraP2, band interpolation and Boltzmann transport (40 atoms, 16 bands, 633 irreducible k-points): 41 s on 4 vCPUs (AMD EPYC).", "Together these used 6.0 vCPU-hours."]}}